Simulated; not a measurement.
{"material": "A free film of polar orthorhombic (Pmn2₁) HfO2 with (110) faces, 5 layers of cations thick, with its lattice free, bare", "series": ["A free film of polar orthorhombic (Pmn2₁) HfO2 with (110) faces, 5 layers of cations thick, bare. What changes is the strain.", "A free film of HfO2 with faces that come from the fluorite cube's {111}, 5 layers of cations thick, with its lattice free, bare. What changes is the phase and its face."], "method": "Plane-wave PAW DFT in VASP 6.6.1, with static nuclei and a 600 eV cutoff, on a neutral periodic film of Hf20O40 with 14 Å of vacuum and a dipole correction. It was cut from the crystal's r²SCAN+rVV10 structure (indexed on a cell of 3.406, 5.131 and 3.787 Å at 90.0°, 90.0° and 90.0°), with a face of 7.230 × 7.230 Å at 63.2°. Energies are on a 1×2 k-mesh that is shifted off Γ. Levels are on a 2×2 one with Γ, which can miss a band's edge, and so are HSE06's energies, as differences from r²SCAN+rVV10's. One-shot HSE06 is HSE06's energy and levels on r²SCAN+rVV10's orbitals, without self-consistency. There is no vibrational energy, substrate or electrode. It began as the film that was found at that lattice with the help of the learned potential PET-MAD, whose search is in its own record, and r²SCAN+rVV10 then relaxed its atoms and its face's cell, with steps from PET-MAD. Areas are those before that, and its bonds are compared with the crystal's with that strain undone. Every atom was free, with no symmetry. The other functionals' values are single points on that structure and on its crystal's. By our own marks, a film keeps its phase if at most a twentieth of its middle layers' bonds break, as few are new, and as vectors they lie within 0.35 Å of the crystal's on average. A bond that moves by over 1.2 Å counts as broken.", "known_errors": ["r²SCAN+rVV10's bare surface energies, as means over Wulff shapes, against 17 measured on oxides, nearly all by calorimetry on powders: 28% off on average (our mark is 25%), and 7 are too large in size; the changes between them are 79% off (mark 50%), and 37 of 49 go the right way. This missed our marks. The measurements disagree too: monoclinic ZrO2 has 3.45 J/m² by its heat of solution (Radha et al., 2009), and 1.93 by that of adsorbing water (Drazin and Castro, 2015).", "r²SCAN+rVV10's shifts of the outer atoms, against 18 from diffraction on TiO2, Al2O3, MgO and ZnO: 64% off on average (our mark is 40%), and 12 are too large in size; 16 of 18 have the right sign. This missed our marks.", "The crystals' ionisation energies in HSE06, one-shot or self-consistent, against 9 from photoemission on oxides and GaN: 7% off on average (our mark is 10%), and 3 are too large in size; the changes between them are 71% off (mark 50%), and 24 of 27 go the right way. This missed our marks.", "A search with twice the effort, from another seed, found a lower form, by over 0.02 J/m², in 0 of 40 bare films that keep their phase. The largest gain was 0.00 J/m², or 0% of their mean surface energy.", "The records give the forms so found, but a film with no such start may have missed as much.", "In PBEsol, Quantum ESPRESSO's energies for each area differ from VASP's by 1.1% on average, in 82 of our bare films.", "On average over the 348 of our bare HfO2 films that had both, one-shot HSE06 differs from self-consistent HSE06 by 0.3% in the energy for each area, +0.05 eV (+0.6%) in the ionisation energy and +0.13 eV (+2.5%) in the gap.", "Another code, our DFT code, with its own PAW files, puts the polar, antipolar and tetragonal crystals' r²SCAN+rVV10 energies over the monoclinic's within 2.1 meV per cation of VASP's, and within 3.5%."], "doubts": ["Some of these results are doubtful; see the notes after them."], "thickness_at_the_crystal's_density_nm": 1.42, "r²SCAN+rVV10_phase": "Of the 56 bonds that its middle has as cut, it has broken 0, and it has made 8 new. As vectors they lie 0.37 Å from the crystal's. The coordination there is 6.9. So it has left its phase, as it was cut. Of the compound's crystals that we calculated, each turned and strained to fit, the nearest to its middle is tetragonal (P4₂/nmc), with the atoms a root-mean-square 0.05 Å off, and the next is cubic P-43m (the rhombohedral R3m phase before any strain), at 0.15 Å.", "energies": {"about": "The film's energy over that of its crystal, for the area of its two faces, so it's their mean.", "excess_energy_J_per_m2": {"r²SCAN+rVV10": 1.381, "r²SCAN": 1.198, "PBEsol": 1.099, "LDA": 1.217, "one-shot HSE06": 1.064, "spread_as_percent_of_the_main_value": 23}, "the_compound's_usual_phase": "monoclinic (P2₁/c)", "the_film's_energy_over_that_phase's_crystal_meV_per_cation": {"r²SCAN+rVV10": 512.0, "r²SCAN": 473.8, "PBEsol": 435.1, "LDA": 455.3, "one-shot HSE06": 446.0}, "its_own_crystal's_part_of_that_meV_per_cation": {"r²SCAN+rVV10": 109.9, "r²SCAN": 125.0, "PBEsol": 115.1, "LDA": 101.0, "one-shot HSE06": 136.2}}, "r²SCAN+rVV10_stress": {"principal_strains_percent": [-2.14, -8.31], "energy_gained_by_freeing_the_lattice_meV_per_cation": 80.9}, "levels_eV": {"the_top's_vacuum_over_the_bottom's": {"r²SCAN+rVV10": 0.0, "r²SCAN": 0.0, "PBEsol": 0.0, "LDA": 0.0}, "about_the_edges": "Against the vacuum beside each face. The film's own edges are its last filled and first empty levels, wherever in the film they lie.", "the_film's_own_edges": {"r²SCAN+rVV10": {"top": {"ionisation_energy": 7.5, "electron_affinity": 2.61}, "bottom": {"ionisation_energy": 7.49, "electron_affinity": 2.61}, "gap": 4.89}, "one-shot HSE06": {"top": {"ionisation_energy": 8.24, "electron_affinity": 2.15}, "bottom": {"ionisation_energy": 8.24, "electron_affinity": 2.14}, "gap": 6.09}}}, "r²SCAN+rVV10_structure": {"about": "Coordinations are Hoppe's effective ones, with their weighted bond lengths. An anion's charge is Bader's, with its hydrogens'. A face's anions are those down to 1.2 Å under its outer layer of cations.", "space_group_within_0.05_A": "P2_1/m", "its_cut_leaves_two_like_faces": true, "the_crystal": {"coordination": 6.7, "bond_A": 2.128, "bader_charge_e": 2.66, "anions": ["4 O on 3 cations at 2.09 Å, -1.32 e", "4 O on 4 cations at 2.19 Å, -1.34 e"]}, "layers_of_cations_from_the_top": {"coordination": [6.6, 7.2, 6.9, 7.2, 6.6], "bond_A": [2.153, 2.141, 2.136, 2.141, 2.153], "bader_charge_e": [2.67, 2.68, 2.67, 2.68, 2.67]}, "spacings_between_them_A": [3.0, 3.08, 3.08, 3.001], "their_changes_from_the_crystal's_percent": [5.7, 8.5, 8.5, 5.7], "each_face's_anions_and_any_foreign_ones_inside": {"top": ["4 O on 3 cations at 2.17 Å, -1.34 e", "4 O on 4 cations at 2.17 Å, -1.34 e"], "bottom": ["4 O on 3 cations at 2.17 Å, -1.34 e", "4 O on 4 cations at 2.17 Å, -1.34 e"]}, "cell_A": [[6.952, 0.2, 0.0], [3.315, 6.116, 0.0], [0.0, 0.0, 28.0]], "fractional_positions": {"O": "0.9481 0.9849 0.7492; 0.4481 0.4849 0.7492; 0.9642 0.5015 0.7445; 0.4641 0.0015 0.7445; 0.6130 0.6505 0.6927; 0.1130 0.1505 0.6927; 0.1342 0.6713 0.6860; 0.6342 0.1713 0.6860; 0.2793 0.3169 0.6415; 0.7793 0.8169 0.6415; 0.3050 0.8426 0.6343; 0.8050 0.3427 0.6343; 0.9479 0.9854 0.5870; 0.4479 0.4854 0.5870; 0.4744 0.0119 0.5776; 0.9744 0.5118 0.5776; 0.1150 0.1528 0.5327; 0.6150 0.6527 0.5327; 0.6450 0.1827 0.5230; 0.1450 0.6827 0.5230; 0.2849 0.3225 0.4770; 0.7849 0.8225 0.4770; 0.3149 0.8525 0.4673; 0.8149 0.3525 0.4673; 0.4555 0.4933 0.4224; 0.9555 0.9933 0.4224; 0.9820 0.5198 0.4130; 0.4820 0.0198 0.4130; 0.6249 0.6626 0.3657; 0.1249 0.1626 0.3657; 0.6507 0.1883 0.3585; 0.1507 0.6883 0.3585; 0.7958 0.8339 0.3140; 0.2958 0.3338 0.3140; 0.3169 0.8548 0.3073; 0.8169 0.3548 0.3073; 0.9658 0.0037 0.2555; 0.4658 0.5037 0.2555; 0.9819 0.5202 0.2508; 0.4819 0.0202 0.2508", "Hf": "0.7897 0.3276 0.7175; 0.2897 0.8276 0.7175; 0.2908 0.3281 0.7168; 0.7908 0.8281 0.7168; 0.1275 0.6650 0.6119; 0.6275 0.1651 0.6119; 0.1251 0.1626 0.6081; 0.6251 0.6626 0.6081; 0.4662 0.0039 0.5031; 0.9662 0.5039 0.5031; 0.4637 0.5014 0.4969; 0.9637 0.0014 0.4969; 0.8048 0.3425 0.3919; 0.3048 0.8425 0.3919; 0.8024 0.8401 0.3881; 0.3024 0.3401 0.3881; 0.6392 0.1770 0.2832; 0.1392 0.6770 0.2832; 0.1401 0.1778 0.2825; 0.6401 0.6778 0.2825"}}, "notes_on_the_results": {"doubts": ["This film has left the phase that it was cut from, so its values are those of what it became, and its energy for each area isn't that phase's surface energy. "]}, "run_times": ["a crystal's r²SCAN+rVV10 relaxation in VASP, with steps from PET-MAD, 6 runs (12 atoms): 264 to 519 s each on 8 vCPUs (AMD EPYC).", "a search of the faces with the learned potential PET-MAD, 2 runs (60 atoms): 165 to 308 s each on 16 vCPUs (AMD EPYC, Intel Xeon).", "a film's r²SCAN+rVV10 relaxation in VASP, with steps from PET-MAD, 7 runs (60 atoms): 480 to 3,778 s each on 16 vCPUs (AMD EPYC).", "relaxations with the learned potential PET-MAD (60 atoms): 41 s on 8 vCPUs (AMD EPYC).", "a film's single points in VASP, in r²SCAN+rVV10, r²SCAN, PBEsol and the LDA, with Bader's charges by critic2 (60 atoms): 1,088 s on 16 vCPUs (AMD EPYC).", "a film's one-shot HSE06 single point in VASP, after one in r²SCAN+rVV10 (60 atoms): 824 s on 16 vCPUs (AMD EPYC).", "a crystal's single points in VASP, in r²SCAN+rVV10, r²SCAN, PBEsol and the LDA, with Bader's charges by critic2, 2 runs (12 atoms): 237 to 302 s each on 8 vCPUs (AMD EPYC).", "a crystal's one-shot HSE06 single point in VASP, after one in r²SCAN+rVV10, 3 runs (12 atoms): 135 to 234 s each on 8 vCPUs (AMD EPYC).", "a crystal's r²SCAN+rVV10 relaxation in VASP, with steps from PET-MAD, 3 runs (12 to 24 atoms): 415 to 482 s each on 16 vCPUs (AMD EPYC).", "a crystal's single points in VASP, in r²SCAN+rVV10, r²SCAN, PBEsol and the LDA, with Bader's charges by critic2 (12 atoms): 176 s on 16 vCPUs (AMD EPYC)."]}